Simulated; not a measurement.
{"formula": "Sn3GeTe4", "space_group": "R3m", "property": "core-level shift in X-ray photoemission", "of": {"line": "Ge 3d", "reference": "germanium, in space group 227"}, "method": {"name": "r²SCAN without spin–orbit coupling, with a core electron taken out of one atom in a supercell of 32 atoms, and the valence electrons relaxed (ΔSCF). Our own script subtracts the reference crystal's result", "program": "VASP 6.6.1, with our DFT code and pydefect 0.10.1 for a charged supercell's images", "known_error": "In our tests on 31 lines of mostly covalent crystals with a gap and no oxygen or halogen, it missed the measured shifts by 0.3 eV on average, usually too high, and by about 0.9 in diamond, AlN and ZnS, while in ionic oxides most shifts were about 1 eV too high."}, "notes": ["The hole leaves the supercell charged. The screening part includes a correction of +0.05 eV for its periodic images, with the electrons' permittivity of 37.4 to 40.4 that our DFT code gives in r²SCAN.", "Counted from the valence band's top, as the known error's measurements of such crystals are too, a shift tells as much of that top as of the atom's charge. Counted from the Fermi level, as most spectra are, the line would lie higher by up to that top's real distance from the conduction band. The top is r²SCAN's, whose error differs between kinds of state, so a small shift between two crystals with unlike tops may be the functional's.", "If the valence band's top is mainly of the p states of Te, spin–orbit coupling would raise it, and the shift with it, by tenths of an eV.", "The reference is counted from its valence band's top, so the shift is higher than it would be from its Fermi level, by up to its gap. The reference's hole is corrected for its periodic images, and that is subtracted with it.", "A positive shift is a higher binding energy than the reference's. The initial-state part is from the level's depth in the ground state, and the screening part is positive where the hole is screened less well than in the reference. Satellites, vibrations and surfaces are left out.", "The level's depth is from the crystal's own cell, and the screening part from two runs of the supercell with the same settings, with the hole and without. There the hole's atom is a species of its own, and the others may have softer PAW files.", "The reference was calculated at its measured structure.", "The remaining notes are on the crystal's structure and ground state.", "The ground state's two gaps alone don't show whether spin–orbit coupling has inverted the bands.", "With spin–orbit coupling a gap in r²SCAN+rVV10 is usually too narrow, unless the bands are inverted, so it needn't be nearer the real one than the gap without."], "caution": "The crystal's structure or ground state is in some doubt; see the notes after the results.", "values": {"binding_energy_from_the_valence_band_top_eV": 30.1, "binding_energy_shift_eV": 0.74, "initial_state_part_eV": 0.81, "screening_part_eV": -0.07, "counted_from": "the valence band's top", "reference_counted_from": "the valence band's top"}, "structure": {"cell": {"a": 8.819, "c": 11.111}, "sites": [["Sn", "9b", 0.1669, 0.8331, 0], ["Ge", "3a", 0, 0, 0.6442], ["Te", "3a", 0, 0, 0.1822], ["Te", "9b", 0.1613, 0.8387, 0.518]], "relaxed_in": "r²SCAN+rVV10", "starting_structure": "an ordered model of a disordered alloy, made by putting other elements into a structure from the Materials Project or the Crystallography Open Database and relaxing it with the learned potential PET-OMat"}, "ground_state": {"method": "r²SCAN+rVV10", "program": "our DFT code", "energy_above_hull_meV_per_atom": 19, "magnetic_order": "none"}, "notes_on_the_results": {"notes": ["The remaining notes are on the crystal's structure and ground state.", "In r²SCAN+rVV10, a gap as narrow as this crystal's is often half the real one, or less."]}, "run_times": {"this_property": ["Our DFT code, r²SCAN DFPT permittivity and Born charges with their ground state (8 atoms, 128 k-points, 2,662-point k-mesh for the density and further k-points of its own for the field's response): 4.1 min on 16 vCPUs (AMD EPYC).", "Our DFT code, r²SCAN DFPT permittivity and Born charges with their ground state (2 atoms, 9×9×9 k-mesh, further k-points of its own for the field's response): 6 s on 4 vCPUs (AMD EPYC).", "pydefect, image-charge correction, 2 runs: 1 to 3 s each on 4 vCPUs (AMD EPYC).", "Its runs, timed or not, include those on its reference."]}}